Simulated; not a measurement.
{"formula": "Sr6Au5Sb", "space_group": "Immm", "property": "orbital make-up of the electronic states", "method": {"name": "r²SCAN, with Löwdin's projections of the states", "program": "our DFT code", "known_error": "In our tests on 61 crystals, our DFT code and VASP agreed within 0.05 eV on a centre and 1 point on a share nine times in ten, but another choice of orbitals often changes a share by 10 to 60% of itself, and typically moves a centre by 0.1 eV, or by 0.3 for an early metal's d and 0.7 for a metal's p."}, "notes": ["Our DFT code projects the states on free atoms' orbitals, made orthogonal by Löwdin's method, and our own script averages over energy, so counts and shares are approximate.", "A shell's centre is the mean energy of the middle 80% of its filled states, over all its element's atoms, and its marks are the means around their 10% and 90% points. Its count includes its share of the bonds, so a formally empty shell has one too.", "Energies are from the Fermi level, and states are counted down to −12 eV, or −17 for Sb 5s and Sb 5p. A shell may have gaps between its marks, so its centre is a mean and needn't be a level. Weight in a distant band can pull a mark far out, and the centre too.", "Densities of states are of both spins, and are converged to about 5%, except beside narrow peaks and in dips. Those at the Fermi level are averaged over about 0.1 eV, so beside a steep edge they take in its tail.", "The rest of the states lies in shells that aren't named, such as most elements' outer s, or in no orbital, as between the atoms. Most metals' empty p shells aren't projected on, so their neighbours' counts and shares take in part of that weight.", "The empty d shell of Sr is projected on for the shares, and not for the counts.", "The d shell of Sr is wide enough to take in part of the neighbours' states, so its weight at the Fermi level can be too high.", "These states are calculated without spin–orbit coupling, which would split Au 5d and Sb 5p."], "structure": {"cell": {"a": 5.409, "b": 7.749, "c": 16.458}, "sites": [["Sr", "4g", 0, 0.2449, 0], ["Sr", "8l", 0, 0.2518, 0.3319], ["Au", "2b", 0, 0.5, 0.5], ["Au", "4i", 0, 0, 0.1657], ["Au", "4j", 0.5, 0, 0.3274], ["Sb", "2c", 0.5, 0.5, 0]], "relaxed_in": "r²SCAN", "starting_structure": "a calculated one from the Alexandria database"}, "values": {"filled_shells": {"Au 5d": {"electrons_per_atom": 9.9, "centre_eV": -4.5, "lower_mark_eV": -4.9, "upper_mark_eV": -4.0}, "Sb 5s": {"electrons_per_atom": 1.8, "centre_eV": -9.15, "lower_mark_eV": -9.2, "upper_mark_eV": -7.2}, "Sb 5p": {"electrons_per_atom": 4.8, "centre_eV": -2.04, "lower_mark_eV": -3.9, "upper_mark_eV": -1.1}}, "states_at_the_fermi_level_per_eV_per_atom": 0.48, "mean_states_per_eV_per_atom_in_ranges_from_the_fermi_level": {"−1.5 to 0 eV": 0.28, "−0.3 to 0 eV": 0.5, "0 to 0.3 eV": 0.57, "0 to 1.5 eV": 0.51}, "shares_at_the_fermi_level_percent": {"Sr 4d": 59, "Sb 5p": 4, "Au 5d": 3, "the rest": 34}, "states_at_the_fermi_level_per_eV_per_atom_of_its_element": {"Sr 4d": 0.57, "Au 5d": 0.034, "Sb 5s": 0.018, "Sb 5p": 0.2}}, "ground_state": {"method": "r²SCAN", "program": "our DFT code", "energy_above_hull_meV_per_atom": 66, "magnetic_order": "none"}, "notes_on_the_results": {"notes": ["Within 1.5 eV of the Fermi level the density of states, per eV and atom and averaged over about 0.1 eV, is highest (0.62) at +0.30 eV. Within 1.5 eV of the Fermi level it is lowest (0.059) at −0.85 eV."]}, "run_times": {"this_property": ["Our DFT code, r²SCAN single point with density of states, 2 runs (12 atoms, 7×7×7 k-mesh, 13×13×13 k-mesh for the density of states): 89 to 91 s each on 16 vCPUs.", "Of these, the runs added for the analysis of the shells (methods run: r²SCAN) used 24 vCPU-minutes.", "Of these, the runs added for the analysis of the Fermi level (methods run: r²SCAN) used 24 vCPU-minutes.", "A calculation may also rest on runs that weren't added for it."]}}